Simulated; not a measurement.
{"formula": "C20H8NiS12", "space_group": "P-1", "property": "Bader charges", "method": {"name": "r²SCAN+rVV10, with Bader's analysis of the density", "program": "our DFT code", "known_error": "In our tests on over 100 crystals, our DFT code's and VASP's mean charges of an element differed by 0.01 e in the median, and by about 0.3 e at most, in perchlorates, where our DFT code's match a calculation with all the electrons."}, "notes": ["Sites are numbered by element in the order of the structure's list, and are given only where an element's atoms differ by 0.05 e or more.", "A Bader charge is not an oxidation state: in a salt it's usually smaller, and in an alloy it also counts how the atoms share the space.", "Our own script averages the atoms' charges, and gives any maximum of the density on a bond between two like atoms of a non-metal or metalloid to those atoms.", "Electrons between the atoms, as in an electride, count as an atom's unless the density has a maximum there."], "caution": "The crystal's structure or ground state is in some doubt; see the notes after the results.", "values": {"mean_charges_e": {"Ni": 0.58, "C": -0.17, "H": 0.06, "S": 0.2}, "charges_of_unlike_sites_e": {"C1": -0.39, "C2": -0.39, "C3": -0.29, "C4": 0.01, "C5": -0.3, "C6": -0.18, "C7": 0.01, "C8": 0.0, "C9": 0.0, "C10": -0.17, "S1": 0.29, "S2": 0.02, "S3": 0.25, "S4": 0.03, "S5": 0.31, "S6": 0.27}, "mean_basin_volumes_Å3": {"Ni": 14.0, "C": 10.3, "H": 6.8, "S": 24.2}}, "structure": {"cell": {"a": 6.584, "b": 7.155, "c": 12.739, "alpha": 88.09, "beta": 94.53, "gamma": 72.43}, "sites": [["Ni", "1a", 0, 0, 0], ["C", "2i", 0.0184, 0.8643, 0.7775], ["C", "2i", 0.21, 0.9052, 0.7969], ["C", "2i", 0.2038, 0.7991, 0.6051], ["C", "2i", 0.1901, 0.5855, 0.2148], ["C", "2i", 0.2517, 0.754, 0.5051], ["C", "2i", 0.2439, 0.6467, 0.3128], ["C", "2i", 0.4175, 0.3418, 0.7437], ["C", "2i", 0.4716, 0.4033, 0.8412], ["C", "2i", 0.3335, 0.5604, 0.1383], ["C", "2i", 0.5595, 0.3179, 0.6663], ["H", "2i", 0.0382, 0.5579, 0.1977], ["H", "2i", 0.2681, 0.3095, 0.7279], ["H", "2i", 0.3617, 0.4196, 0.9016], ["H", "2i", 0.2908, 0.5128, 0.0622], ["S", "2i", -0.0341, 0.7888, 0.6528], ["S", "2i", 0.1539, 0.1117, 0.1273], ["S", "2i", 0.0769, 0.6864, 0.415], ["S", "2i", 0.2738, -0.0146, 0.9158], ["S", "2i", 0.3762, 0.8698, 0.6953], ["S", "2i", 0.5072, 0.2423, 0.541]], "relaxed_in": "r²SCAN+rVV10", "starting_structure": "a measured one from the Crystallography Open Database"}, "ground_state": {"method": "r²SCAN+rVV10", "program": "our DFT code", "energy_above_hull_meV_per_atom": 231, "magnetic_order": "none"}, "notes_on_the_results": {"notes": ["The remaining notes are on the crystal's structure and ground state.", "The crystal's relaxation moved far from the starting structure.", "The ground state's bands, in r²SCAN+rVV10, touch or overlap only slightly, and that functional can close a real gap."]}, "run_times": {"this_property": ["Our DFT code, r²SCAN+rVV10 single point with Bader charges (41 atoms, 168 k-points): 89 s on 16 vCPUs (Intel Xeon)."]}}